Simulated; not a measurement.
{"formula": "Mg2Pd3Sn3", "space_group": "P6_3/mcm", "property": "Mössbauer parameters", "of": {"nucleus": "119Sn"}, "method": {"name": "r²SCAN", "program": "dft", "known_error": "In our tests its isomer shifts missed 27 measured ones by 0.12 mm/s on average, and its splittings were typically a quarter off, and too large for tin(II)."}, "notes": ["The parameters are for atoms at rest. Velocities are for the γ ray of 23.87 keV. The splitting has the sign of eQVzz, for the excited level's tabulated quadrupole moment Q of −132 mb (Stone, IAEA, INDC(NDS)-0833, 2021).", "The isomer shift is against CaSnO₃ or SnO₂, from the density at the nucleus by a straight line that is fitted to the measured shifts of 27 sites. How well it ranks similar crystals hasn't been tested.", "Spin–orbit coupling is left out, which can move the gradients at and beside Sn. In our tests it moved some heavy elements' by next to nothing, and Bi's in Bi₂Se₃ by over half.", "The remaining notes are on the crystal's structure and ground state.", "r²SCAN puts grey tin, the reference for Sn, about 0.1 eV per atom too far below white tin, the metal (against the real difference in Mehl et al., arXiv:2010.07168). So a metal's formation energy can be about 0.1 eV too high for each Sn atom, as our fit to measured intermetallics also finds, with a wide scatter. That changes its energy above the hull only where elemental Sn is a competing phase."], "structure": {"cell": {"a": 7.927, "c": 5.771}, "sites": [["Mg", "4d", "1/3", "2/3", 0], ["Pd", "6g", 0.3778, 0, 0.25], ["Sn", "6g", 0.7181, 0, 0.25]], "relaxed_in": "r²SCAN", "starting_structure": "a calculated one from the Alexandria database"}, "values": {"sites": {"Sn": {"isomer_shift_mm_per_s": 2.15, "quadrupole_splitting_mm_per_s": -1.55, "Vzz_1e21_V_per_m2": 17.8, "asymmetry": 0.57, "Vzz_axis": "along c"}}}, "ground_state": {"method": "r²SCAN", "program": "dft", "energy_above_hull_meV_per_atom": 103, "magnetic_order": "none"}, "notes_on_the_results": {"notes": ["By Löwdin's projections, Sn's valence shell holds 1.60 s and 2.87 p electrons, of which the p orbital along the axis of Vzz holds 0.81 electrons, and the two across it 1.03 each on average. These counts move charge from anions to cations, so they compare only between sites with like neighbours, and to about 0.03 electron. In our tests such counts followed large changes of a gradient, but not always those of about 10%. In a few test crystals an s electron was worth about +3.6 mm/s of shift, and a p electron −0.4."]}, "run_times": {"this_property": ["r²SCAN single point with electric field gradients, 2 runs (16 atoms): 13 s (441 k-points) and 19 s (704 k-points) on 16 vCPUs (Intel Xeon).", "r²SCAN single point (16 atoms, 441 k-points): 31 s on 16 vCPUs (Intel Xeon).", "Together these used 17 vCPU-minutes."]}}